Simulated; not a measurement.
{"formula": "Ba2PtIn2", "space_group": "C2/m", "property": "relaxed structure and formation energy", "method": {"name": "r²SCAN", "program": "our DFT code", "known_error": "On alloys and other crystals with few anions or none in our tests, it missed measured formation enthalpies by 0.05 eV per atom and volumes by 1.5% on average. Its competing phases and elements may have used any of our builds. Put on one zero, their energies agreed within 0.13 meV per atom in nine of ten, but about one magnetic run in fifty ended in another state."}, "notes": ["A learned potential took the relaxation's first steps, and DFT finished it. No distortion of lower symmetry was looked for, except any that an order of spins or orbitals brings, so the crystal may be unstable against one.", "The values with spin–orbit coupling rest on a further run, with no atom moved. All the others leave it out. In our tests on six compounds, our DFT code and VASP differed by 0.01 eV per atom on average in the coupling's effect on the formation energy.", "The hull is built from a list of measured and predicted phases of these elements, in the same method. Most of those were relaxed by a learned potential and then loosely by DFT, which in a few left the potential's cell as it was.", "In our tests the cohesive energies of 22 transition metals missed by 0.4 eV per atom on average, and a compound carries its elements' errors in proportion.", "The states at the Fermi level are averaged over about 0.1 eV.", "A label such as Ba1 counts that element's sites, in the structure's order.", "The formation energy is relative to bcc Ba, fcc Pt and tetragonal In.", "Our list of phases has no other structure of this formula, so none was compared."], "structure": {"cell": {"a": 13.046, "b": 4.395, "c": 12.576, "beta": 114.16}, "sites": [["Ba", "4i", 0.0045, 0, 0.1572], ["Ba", "4i", 0.1942, 0, 0.6254], ["Pt", "4i", 0.3214, 0, 0.1781], ["In", "4i", 0.3024, 0, 0.9409], ["In", "4i", 0.4786, 0, 0.6137]], "relaxed_in": "r²SCAN", "before_relaxation": {"source": "a calculated one from the Alexandria database", "space_group": "C2/m", "cell": {"a": 13.015, "b": 4.444, "c": 12.654, "beta": 114.08}, "sites": [["Ba", "4i", 0.0049, 0, 0.1588], ["Ba", "4i", 0.1942, 0, 0.6256], ["Pt", "4i", 0.318, 0, 0.1772], ["In", "4i", 0.3065, 0, 0.942], ["In", "4i", 0.4777, 0, 0.6139]]}}, "values": {"formation_energy_eV_per_atom": -0.696, "energy_above_hull_meV_per_atom": 54, "cohesive_energy_eV_per_atom": 3.61, "band_gap_eV": 0.0, "states_at_fermi_level_per_eV_per_atom": 0.7, "unenhanced_sommerfeld_coefficient_mJ_per_K2_per_mol_of_atoms": 1.64, "density_g_per_cm3": 7.06, "volume_Å3_per_atom": 32.9, "magnetic_order": "none", "formation_energy_with_spin_orbit_eV_per_atom": -0.682, "band_gap_with_spin_orbit_eV": 0.0, "states_at_fermi_level_with_spin_orbit_per_eV_per_atom": 0.7, "dimensions_of_bonding": 3, "is_polar": false, "nearest_neighbours_Å": {"Pt–In": 2.78, "Ba–Pt": 3.33}, "neighbours": {"Ba1": "3 Pt (2 at 3.33 and 1 at 4.03 Å), 7 In at 3.56 to 3.90 Å and 6 Ba at 3.91 to 4.47 Å", "Ba2": "2 Pt at 3.37 Å, 6 In at 3.53 to 3.77 Å and 7 Ba at 4.35 to 4.54 Å", "Pt": "4 In (2 at 2.78, 1 at 2.84 and 1 at 2.89 Å) and 5 Ba (2 at 3.33, 2 at 3.37 and 1 at 4.03 Å)", "In1": "3 Pt (2 at 2.78 and 1 at 2.89 Å), 2 In at 3.25 Å and 6 Ba at 3.63 to 3.90 Å", "In2": "1 Pt at 2.84 Å, 1 In at 3.13 Å (Pt–In–In 114°) and 7 Ba at 3.53 to 3.77 Å"}, "lowest_mixture_of_other_formulas": [{"formula": "BaIn2", "space_group": "Imma", "share_of_atoms": 0.6, "formation_energy_eV_per_atom": -0.655, "structure_is_from": "the Materials Project"}, {"formula": "BaPt", "space_group": "P6_3/mmc", "share_of_atoms": 0.4, "formation_energy_eV_per_atom": -0.893, "structure_is_from": "the Materials Project"}], "energy_above_that_mixture_meV_per_atom": 54}, "notes_on_the_results": {"notes": ["The relaxed crystal is itself among the listed phases, one from Alexandria.", "No moments survive from a start with parallel spins."]}, "run_times": {"relaxation_and_ground_state": ["The learned potential PET-MAD, first guess at the structure, which DFT may not use (10 atoms): 12 s on 4 vCPUs (Intel Xeon).", "Our DFT code, r²SCAN single point, 2 runs (10 atoms): 14 s (120 k-points, light settings) and 25 s (30 k-points, spin-polarised) on 4 vCPUs (AMD EPYC).", "Our DFT code, r²SCAN single point, 2 runs (10 atoms): 9 s (288 k-points) and 12 s (120 k-points, spin-polarised, light settings) on 16 vCPUs.", "Our DFT code, r²SCAN relaxation (10 atoms, 135 k-points, 6 steps): 22 s on 16 vCPUs (AMD EPYC).", "Our DFT code, r²SCAN single point with band energies (10 atoms, 162 k-points, bands at 218 k-points): 19 s on 16 vCPUs (AMD EPYC).", "Our DFT code, r²SCAN single point with density of states (10 atoms, 100 k-points, 800-point k-mesh for the density of states): 16 s on 16 vCPUs (AMD EPYC).", "Our DFT code, r²SCAN+SOC single point with density of states (10 atoms, 100 k-points, 800-point k-mesh for the density of states): 64 s on 16 vCPUs (AMD EPYC).", "Together these used 41 vCPU-minutes."]}}